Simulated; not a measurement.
{"formula": "KPbMnCl5", "space_group": "C2/c", "property": "magnetocrystalline anisotropy and orbital moments", "method": {"name": "r²SCAN with spin–orbit coupling, in the projected form, by second variation", "program": "dft", "known_error": "On insulators with first-row d³ or high-spin d⁵ ions in our tests, it missed the measured anisotropy by up to 0.35 meV per magnetic atom. On eight of those in the DFT code, second variation missed by up to 0.13 meV, which was half of that crystal's measured value, and gave the wrong sign for one with a tiny anisotropy. r²SCAN has no unique form for spins that can tilt. On 60 random magnets with small cells, in the DFT code but with older PAW data and coarser k-meshes, the spin–orbit part in its multicollinear form, which we trust less, differed from the projected form's by a median of 21%, and had the other sign for 6. In the projected form, second variation came within 10% of self-consistent runs for 56 of the 58 of those that had both."}, "notes": ["These values belong to the calculated collinear order, which may well not be the real one, and another order would have others.", "With so heavy an element, second variation can be a third off a self-consistent result.", "The anisotropy is for 0 K, and includes the dipolar energy. We haven't tested the orbital moments against measurements.", "An element's sites are numbered as they come in the structure.", "The remaining notes are on the crystal's structure and ground state.", "In our tests on five chlorides and bromides, the gap in r²SCAN with a U was up to 1.5 eV too narrow.", "With spin–orbit coupling a gap in r²SCAN+U+rVV10 is usually too narrow, so it needn't be nearer the real one than the gap without.", "r²SCAN+U+rVV10 can choose the wrong magnetic order, or give one to a crystal that really has none."], "caution": "Some of these results are doubtful; see the notes after them.", "structure": {"cell": {"a": 8.909, "b": 12.293, "c": 9.737, "beta": 112.25}, "sites": [["K", "4e", 0, 0.3575, 0.25], ["Pb", "4a", 0, 0, 0], ["Mn", "4e", 0, 0.6831, 0.25], ["Cl", "4e", 0, 0.1102, 0.25], ["Cl", "8f", 0.1368, 0.2064, 0.6364], ["Cl", "8f", 0.1657, 0.4327, 0.9455]], "relaxed_in": "r²SCAN+U+rVV10 (U = 1.7 eV on Mn)", "starting_structure": "a calculated one from the Alexandria database"}, "values": {"anisotropy_constant_MJ_per_m3": 0.026, "anisotropy_energy_meV_per_magnetic_atom": 0.039, "easy_axis": "[1 0 0.12]", "hard_axis": "[0.28 0 1]", "direction_is_clear_of_the_known_error": false, "orbital_moments_μB": {"spins along [1 0 0.12]": {"Mn": 0.005}, "spins along b": {"Mn": 0.005}}}, "ground_state": {"method": "r²SCAN+U+rVV10", "program": "dft", "energy_above_hull_meV_per_atom": 87, "magnetic_order": "antiferromagnetic"}, "notes_on_the_results": {"notes": ["In the calculated order, spins are opposed in all of the Mn–Mn pairs at 5.46 Å and in all at 6.63 Å. The real crystal's pattern can be another.", "Spin–orbit coupling is added to the collinear state by second variation. In r²SCAN the spin moments within atomic spheres are Mn ±4.29, Cl2 ±0.04, Cl3 ±0.04 μB. This calculation leaves out the U, so its moments and gap differ from the ground state's. Without spin–orbit coupling, and on a rough k-mesh, the gap is about 3.8 eV.", "The easiest direction comes out as [1 0 0.12]. Spins along b cost 0.0394 meV per magnetic atom more, and along [0.28 0 1], the hardest, 0.0984. The barrier between the first two is K = 0.0256 MJ/m³, to within about 0.0092 from the k-points and their smearing. K is less than semilocal functionals usually miss by in an insulator, so which direction is easier isn't settled.", "In meV per magnetic atom, the energy along b less that along [1 0 0.12] is made of +0.044 from spin–orbit coupling in second variation and −0.004 from the dipolar fields between the atoms (without a sample's shape). Half the change in each element's spin–orbit energy is K +0.000, Pb +0.014, Mn +0.023, Cl +0.007. That splits what two elements cause together equally between them, and would add up to the first part if second order were exact.", "Orbital moments are means over a site's atoms, projected on orthogonalised (Löwdin) atomic orbitals, in second variation, and positive where parallel to the atom's spin.", "The dipolar part is summed over the spin density of the run without spin–orbit coupling. It leaves out each atom's field on itself, taking an atom to be all the points that lie nearest to it. With touching spheres as the atoms, it would be −0.002 meV per magnetic atom, in place of −0.004.", "In its projected form, r²SCAN sees the spin density only along the direction that is being tested, so a tilt of the spins away from that direction has no exchange field.", "The finest k-mesh has 216 points, with a smearing of 0.05 eV. The directions are compared by their free energies at that smearing. The PAW data and the cutoff, of 528 eV, are the defaults of the DFT code."]}, "run_times": {"this_property": ["r²SCAN single point (16 atoms, 3×3×3 k-mesh, spin-polarised): 79 s on 4 vCPUs (Intel Xeon).", "NumPy and SciPy, dipolar sum over the spin density: 43 s on 4 vCPUs (Intel Xeon).", "r²SCAN single point with force-theorem magnetic anisotropy, continued from the converged state (16 atoms, 3×3×3 k-mesh, 6×6×6 k-mesh for the non-self-consistent bands, spin-polarised): 10 min on 4 vCPUs (Intel Xeon).", "Together these used 48 vCPU-minutes."]}}